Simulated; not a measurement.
{"formula": "Tl2TcCl6", "space_group": "P-3m1", "property": "effective masses", "method": {"name": "r²SCAN+rVV10 without spin–orbit coupling or phonons, as the bare bands' conductivity masses, averaged over each edge's carriers at 300 K", "program": "The DFT code and BoltzTraP2 26.3.1"}, "notes": ["A carrier's mass is the harmonic mean over directions.", "The distance to the next band is the least at one k-point, among the states within 0.1 eV of the edge.", "The masses are averaged over magnetic domains.", "Spin–orbit coupling on its heavy atoms can change the masses markedly.", "The moments are held in their order, which a real crystal may have lost at 300 K. Another order, even of nearly the same energy, can halve or double a heavy mass.", "Values are capped at 50 mₑ. A heavier mass is only rough, and the interpolation's noise can make it far too light.", "The remaining notes are on the crystal's structure and ground state.", "A non-collinear magnetic order, of which none was calculated, may be lower.", "Without a U, the gap in r²SCAN+rVV10 of a compound with moments on an open d shell can be several times too narrow.", "r²SCAN+rVV10 can choose the wrong magnetic order, or give one to a crystal that really has none."], "caution": "Some of these results are doubtful; see the notes after them.", "structure": {"cell": {"a": 6.828, "c": 5.689}, "sites": [["Tl", "2d", "1/3", "2/3", 0.2282], ["Tc", "1a", 0, 0, 0], ["Cl", "6i", 0.1643, 0.8357, 0.7658]], "relaxed_in": "r²SCAN+rVV10", "starting_structure": "a calculated one from the Open Quantum Materials Database"}, "values": {"electron_mass_mₑ": 3.3, "electron_masses_by_direction_mₑ": {"in the ab plane": 2.2, "along c": "over 50"}, "electron_density_of_states_mass_mₑ": 4.9, "effective_density_of_conduction_states_at_300_K_per_cm3": 2.7e+20, "distance_to_the_next_conduction_band_of_its_spin_eV": 0.02, "hole_mass_mₑ": 2.9, "hole_masses_by_direction_mₑ": {"in the ab plane": 2.1, "along c": 15}, "hole_density_of_states_mass_mₑ": 5.5, "effective_density_of_valence_states_at_300_K_per_cm3": 3.3e+20, "distance_to_the_next_valence_band_of_its_spin_eV": 0.02}, "ground_state": {"method": "r²SCAN+rVV10", "program": "dft", "energy_above_hull_meV_per_atom": 23, "magnetic_order": "antiferromagnetic"}, "notes_on_the_results": {"notes": ["Electrons: 2.22 mₑ in the ab plane and 52 along c, with a harmonic mean of 3.25. Their density-of-states mass, with all bands and valleys, is 4.86 mₑ. At the edge's own wavevector, the next band of its spin lies 0.13 eV higher. Among the states within 0.1 eV of the edge, that vertical distance falls to about 0.02 eV.", "The magnetic cell is twice as large as the crystal's primitive cell. That folds the bands, so the next band can be the same one, brought from another wavevector.", "The remaining notes are on the crystal's structure and ground state.", "The crystal's relaxation began in space group C2/m with 9 atoms in the primitive cell, and ended within 0.03 Å of the higher symmetry of space group P-3m1.", "The crystal's strongest bonds, judged by their lengths, formed layers before its relaxation, and now form a three-dimensional network.", "The crystal lies 23 meV per atom above another structure of this formula, one from Alexandria in space group Fm-3m."], "on_the_method": {"known_error": "We have no test on magnets or on bands as narrow as its electrons', whose masses depend strongly on the functional, and whose real carriers often hop as small polarons."}}, "run_times": {"this_property": ["r²SCAN+rVV10 single point with band energies, 5 runs (18 atoms, 96 k-points, spin-polarised): from 26 s (bands at 71 k-points) to 3.6 min (bands at 296 k-points) on 16 vCPUs (Intel Xeon), summing to 9.0 min.", "BoltzTraP2, band interpolation and Boltzmann transport (18 atoms, 12 bands, 592 irreducible k-points): 9 s on 4 vCPUs (AMD EPYC).", "Together these used 2.4 vCPU-hours."]}}